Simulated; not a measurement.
{"material": "amorphous Zr₂Al₂O₇", "defect": "Sc in place of Al", "method": "These results are calculated by density functional theory, in the hybrid HSE06 unless a key names another functional. The film is modelled by 6 periodic cells, with no surface, which were chosen from 8 for a low energy and a wide gap. First the learned potential PET-MAD-S 1.6 quenched them from the melt at about 60 K/ps, with springs to keep hot anions from pairing. r²SCAN then aged each by keeping whichever of over 100 local disturbances lowered it, and r²SCAN+rVV10 relaxed it to zero stress. Plain r²SCAN then relaxed its atoms once more. Each site is a random Al atom of a cell. The film only relaxes about the defect, and isn't melted or annealed with it, so an impurity that was there during growth may be bonded otherwise. Our plane-wave PAW DFT code relaxed each charge at fixed volume and spin, first in r²SCAN (500 eV) from distorted starts and from the neighbouring charges' structures, and then in HSE06 (450 eV) from the best of those, at Γ. Spin–orbit coupling and zero-point motion are left out. Charged cells have Kumagai and Oba's correction, and vertical levels that of Gake et al., both in our own code, with the film's dielectric constants from perturbation theory in r²SCAN, at Γ in one to three of its cells.", "known_error": "In our tests, mostly on vacancies, H and main-group guests in oxides and nitrides, a site's thermodynamic level in HSE06 moved by 0.05 eV in VASP at the same structures (root mean square), by 0.2 in a cell four times as large, and by 0.2 with 60% more starts, which moved a mean of six sites by 0.1. Most hardly moved, and a few by 1 eV or more. Those starts moved HSE06's vertical levels by 0.4 eV, and formation energies in both HSE06 and r²SCAN by 0.2, apart from two sites in Si₃N₄. Where we compared them, HSE06's gaps of such cells lay from about 1.5 eV under measured ones (SiO₂ and AlN) to about 1 over (Nb₂O₅), so whether a level near an edge is in a real film's gap isn't settled.", "check_against_measurements": "In HSE06, eleven vertical levels in amorphous oxides were 0.9 eV from measured absorption, photoemission and detrapping energies (root mean square), which misses our bar of 0.6, though an absorption also has the attraction that these leave out. The error in a change was 1.2 eV, against 2.1 for predicting none. HSE06's thermodynamic levels in two silicate glasses failed against redox potentials in melts: under 80% of pairs were in order, and changes were worse than predicting none. A melt compensates each charge and these cells don't, and the errors follow the defect's charge, by about 1 eV for each unit.", "definitions": "A level is the Fermi level at which two relaxed charges are equal in energy, whatever barrier lies between them. A vertical level keeps the atoms of its first charge, and has no attraction between electron and hole. Each method's edges are its own highest filled and lowest empty levels of the same cell with nothing added. They can be tail states, and they and the film's own traps can lie on the miscoordinated atoms that a fast quench leaves. U is the level at which a charge gains an electron less that at which it loses one. It is given only at sites where every carrier is on or beside the defect, and the spin on the Sc changes in both steps with no bond between anions made or broken, so its mean needn't be the difference of the mean levels. A carrier counts as spread if under about half of it lies in a sphere of 15 atoms' volume. So small a cell can't hold a shallow, hydrogen-like state. A state with no unpaired electron is spin-restricted. Each method has its own state of each charge, which is the lowest that it found, except that one with a spread carrier has to be 0.7 eV lower to count, and one with a carrier trapped elsewhere 0.5 eV. Charges that weren't tried can be lower, as the film itself can trap further carriers. A bond is any contact within 0.45 Å of the covalent radii's sum that no third atom bridges at over 80°. Formation energies have the Fermi level at the method's own valence edge, and exchange atoms with hcp Sc and fcc Al. They leave out what the glass itself gained, where undoing the defect shows a gain. If the Sc held all the change, its formal valence would be the charge plus 3. An atom's spin or share is that in its Voronoi cell.", "charges_tried": ["+1", "0", "−1"], "site": "6 of 6", "place_angstrom": [5.96, 3.73, -0.02], "bonds_of_the_Al_that_was_there_in_r2scan": "O at 1.81, O at 1.84, O at 1.85, O at 1.86, O at 1.89 Å", "the_host_cells_atoms_by_number_of_bonds_in_r2scan": {"Al": {"4": 12, "5": 7, "6": 1}, "O": {"2": 2, "3": 62, "4": 5, "5": 1}, "Zr": {"5": 2, "6": 11, "7": 6, "8": 1}}, "structure_before_relaxing_made_from_the_r2scan_host": {"lattice_angstrom": [[11.048, -0.117, -0.36], [-0.117, 11.041, 0.111], [-0.36, 0.111, 11.042]], "positions_angstrom": {"Al1": [9.02, 8.22, 4.74], "Al2": [2.65, 10.62, 2.35], "Al3": [5.67, 11.03, 6.75], "Al4": [3.94, 6.44, 6.28], "Al5": [9.62, 8.71, 8.34], "Al6": [8.91, 4.61, 0.63], "Al7": [7.13, 10.67, 3.68], "Al8": [0.46, 10.47, 6.82], "Al9": [2.37, 8.99, 0.42], "Al10": [9.7, 0.18, 9.19], "Al11": [9.42, 9.19, 0.56], "Al12": [5.94, 4.72, 7.82], "Al13": [8.61, 5.56, 3.72], "Al14": [2.95, 0.6, 6.79], "Al15": [3.17, 3.67, 6.39], "Al16": [4.29, 1.49, 4.34], "Al17": [1.43, 1.29, 10.84], "Al18": [8.94, 4.15, 6.28], "Al19": [6.25, 3.6, 3.49], "O20": [9.26, 1.82, 7.86], "O21": [4.35, 4.64, -0.03], "O22": [7.74, 8.59, 0.64], "O23": [0.22, 1.42, 3.34], "O24": [2.82, 5.28, 5.41], "O25": [0.23, 1.05, 9.61], "O26": [1.49, 5.88, 9.6], "O27": [1.78, 10.68, 0.77], "O28": [10.72, 8.59, 4.51], "O29": [8.55, 9.6, 3.78], "O30": [1.68, 7.55, 1.0], "O31": [3.62, 2.22, 7.44], "O32": [5.72, 3.59, 1.79], "O33": [7.41, 3.96, 7.15], "O34": [0.45, 3.9, 3.93], "O35": [10.13, 4.37, 7.55], "O36": [9.65, 5.37, 5.15], "O37": [1.59, 2.4, 1.07], "O38": [5.91, 9.32, 3.54], "O39": [2.02, 10.0, 6.14], "O40": [4.87, 10.57, 10.47], "O41": [3.09, 2.7, 4.82], "O42": [5.23, 8.0, 10.44], "O43": [5.68, 3.58, 9.15], "O44": [5.26, 7.21, 1.98], "O45": [4.41, 4.82, 7.06], "O46": [6.75, -0.06, 1.81], "O47": [1.39, 3.78, 6.79], "O48": [5.86, 2.08, 4.12], "O49": [8.96, 2.95, 1.48], "O50": [6.36, 1.15, 7.88], "O51": [6.65, 2.02, -0.24], "O52": [7.15, 5.06, 0.29], "O53": [8.7, 8.13, 6.46], "O54": [7.9, 3.97, 3.88], "O55": [1.0, 6.65, 3.8], "O56": [8.74, 3.92, 9.99], "O57": [5.43, 5.19, 3.74], "O58": [5.74, 6.82, 6.0], "O59": [4.36, 0.34, 5.65], "O60": [9.51, 10.76, 1.37], "O61": [3.49, 7.51, 7.73], "O62": [1.48, 9.86, 3.4], "O63": [1.16, 7.09, 6.46], "O64": [2.97, 2.02, 10.27], "O65": [9.52, 2.61, 5.52], "O66": [2.39, 8.85, 9.79], "O67": [6.97, 10.97, 5.52], "O68": [7.81, 7.06, 4.05], "O69": [10.34, 8.38, 1.8], "O70": [2.74, 4.47, 2.14], "O71": [0.64, 3.54, 9.71], "O72": [1.23, 1.02, 7.15], "O73": [7.97, 8.18, 8.98], "O74": [3.69, 7.66, 4.8], "O75": [0.21, 9.27, 8.04], "O76": [6.46, 6.23, 8.55], "O77": [0.48, 5.0, 0.7], "O78": [8.52, 1.05, 3.35], "O79": [5.72, 9.39, 7.47], "O80": [10.39, -0.08, 5.23], "O81": [10.4, 7.07, 8.55], "O82": [3.71, 9.41, 1.6], "O83": [3.69, 10.89, 8.27], "O84": [8.41, 0.96, 10.11], "O85": [9.07, 6.34, 10.84], "O86": [3.33, 1.05, 2.92], "O87": [9.8, 9.58, 10.03], "O88": [9.45, 5.4, 2.22], "O89": [9.04, 10.43, 7.76], "Zr90": [1.86, 2.72, 3.06], "Zr91": [5.63, 7.43, 3.99], "Zr92": [5.73, 9.27, 1.1], "Zr93": [1.75, 8.39, 4.85], "Zr94": [8.14, 1.14, 1.0], "Zr95": [4.26, 9.05, 9.01], "Zr96": [6.95, 7.81, 7.28], "Zr97": [9.71, 2.69, 3.41], "Zr98": [2.29, 4.18, 0.01], "Zr99": [0.23, 2.64, 8.04], "Zr100": [0.19, 6.7, 1.95], "Zr101": [4.57, 1.44, 9.24], "Zr102": [10.38, 5.26, 9.42], "Zr103": [4.54, 5.3, 1.92], "Zr104": [7.62, 2.53, 8.98], "Zr105": [0.82, 5.32, 5.46], "Zr106": [10.43, 10.3, 3.2], "Zr107": [8.82, 0.69, 6.12], "Zr108": [1.4, 7.54, 8.45], "Zr109": [7.1, 7.05, 10.41], "Sc110": [5.96, 3.73, -0.02]}}, "gap_in_hse06_ev": 5.43, "gap_in_r2scan_ev": 4.22, "levels": [{"charges": "+1/0", "above_valence_edge_in_hse06_ev": 0.95, "below_conduction_edge_in_hse06_ev": 4.49, "above_valence_edge_in_r2scan_ev": 0.16, "notes_on_hse06": ["Here a carrier lies mainly on the film's atoms beyond the defect's first neighbours at charge +1, in a trap that the film has anyway or that the defect made."]}, {"charges": "0/−1", "above_valence_edge_in_hse06_ev": 4.74, "below_conduction_edge_in_hse06_ev": 0.7, "above_valence_edge_in_r2scan_ev": 3.84, "notes_on_hse06": ["Here a carrier lies mainly on the film's atoms beyond the defect's first neighbours at charge −1, in a trap that the film has anyway or that the defect made."]}], "states_in_hse06": [{"charge": "+1", "unpaired_electrons": 1, "carriers": "some trapped elsewhere in the film", "lowest_of_the_charges_tried_at_fermi_levels": "below 0.95 eV", "formation_energy_in_r2scan_ev": -1.15, "correction_included_in_hse06_ev": 0.2, "bonds_of_the_added_Sc": "O at 1.97, O at 2.00, O at 2.04, O at 2.06, O at 2.10 Å", "atoms_with_most_spin": [{"atom": "O31", "spin": 0.89, "from_the_added_atom_angstrom": 4.5, "bonds": "Al at 1.95, Al at 1.96, Zr at 2.61 Å"}], "other_minima": [{"uncorrected_energy_over_this_in_hse06_ev": 0.64, "unpaired_electrons": 1}], "unpaired_electrons_tried_in_either_method": [1], "starts": {"HSE06": 3, "r²SCAN": 9}, "largest_force_ev_per_angstrom": 0.023, "relaxed_positions_of_atoms_that_moved_over_0.15_angstrom": {"Al14": [2.93, 0.41, 6.8], "Al15": [3.15, 3.76, 6.24], "O21": [4.12, 4.89, 0.11], "O26": [1.35, 5.98, 9.64], "O31": [3.6, 2.18, 7.29], "O32": [5.45, 3.65, 1.94], "O37": [1.76, 2.44, 1.01], "O43": [5.72, 3.47, 9.02], "O64": [3.11, 1.83, 10.15], "O70": [2.51, 4.57, 2.23], "O77": [0.28, 4.99, 0.71], "Zr98": [2.12, 4.35, 0.1], "Zr101": [4.78, 1.18, 9.39], "Zr103": [4.33, 5.37, 2.1]}}, {"charge": "0", "unpaired_electrons": 0, "lowest_of_the_charges_tried_at_fermi_levels": "above 0.95 eV and below 4.74 eV", "formation_energy_in_r2scan_ev": -0.99, "bonds_of_the_added_Sc": "O at 1.98, O at 1.99, O at 2.04, O at 2.08, O at 2.08 Å", "unpaired_electrons_tried_in_either_method": [0], "starts": {"HSE06": 1, "r²SCAN": 8}, "largest_force_ev_per_angstrom": 0.041, "relaxed_positions_of_atoms_that_moved_over_0.15_angstrom": {"O21": [4.13, 4.88, 0.11], "O26": [1.36, 5.96, 9.65], "O32": [5.48, 3.65, 1.96], "O43": [5.69, 3.46, 9.01], "O48": [5.82, 2.18, 4.26], "O51": [6.71, 1.9, -0.32], "O64": [3.12, 1.92, 10.28], "O70": [2.55, 4.54, 2.25], "O77": [0.32, 5.01, 0.72], "Zr98": [2.13, 4.32, 0.12], "Zr103": [4.35, 5.37, 2.09]}}, {"charge": "−1", "unpaired_electrons": 1, "carriers": "some trapped elsewhere in the film", "lowest_of_the_charges_tried_at_fermi_levels": "above 4.74 eV", "formation_energy_in_r2scan_ev": 2.85, "correction_included_in_hse06_ev": 0.02, "bonds_of_the_added_Sc": "O at 1.98, O at 2.00, O at 2.03, O at 2.08, O at 2.09 Å", "atoms_with_most_spin": [{"atom": "Zr91", "spin": 0.35, "from_the_added_atom_angstrom": 5.6, "bonds": "O at 2.04, O at 2.12, O at 2.13, O at 2.15, O at 2.23, O at 2.24 Å"}, {"atom": "Zr96", "spin": 0.28, "from_the_added_atom_angstrom": 5.6, "bonds": "O at 2.00, O at 2.01, O at 2.02, O at 2.05, O at 2.15 Å"}], "other_minima": [{"uncorrected_energy_over_this_in_hse06_ev": 0.12, "unpaired_electrons": 1}], "unpaired_electrons_tried_in_either_method": [1], "starts": {"HSE06": 2, "r²SCAN": 8}, "largest_force_ev_per_angstrom": 0.032, "relaxed_positions_of_atoms_that_moved_over_0.15_angstrom": {"O21": [4.15, 4.92, 0.12], "O32": [5.53, 3.68, 1.94], "O43": [5.72, 3.49, 8.99], "O45": [4.29, 4.79, 7.18], "O48": [5.81, 2.19, 4.26], "O58": [5.68, 6.61, 6.11], "O64": [3.12, 1.94, 10.29], "O70": [2.61, 4.54, 2.26], "Zr91": [5.68, 7.47, 4.18], "Zr98": [2.17, 4.33, 0.13], "Zr103": [4.42, 5.42, 2.12]}}]}